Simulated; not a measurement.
{"formula": "PdCrTiO6", "space_group": "P4_2nm", "property": "lattice thermal conductivity", "of": {"temperature_K": 300}, "method": {"name": "the phonons' Boltzmann equation with three-phonon, four-phonon and isotope scattering but none by spins, and wave-like tunnelling between branches, on forces from r²SCAN", "program": "The DFT code, phono3py 4.13 and FourPhonon 1.3, with our own scripts for the force constants", "known_error": "In our test of r²SCAN near 300 K on 44 crystals that are bonded in three dimensions, it lay typically 13% above single crystals' measured values and 50% above polycrystals', and one in ten was off by a factor of 2. None of those was a metal or a magnet, or held hydrogen."}, "notes": ["The crystal is taken as perfectly ordered, and any mixing of its elements on one kind of site, as in a solid solution, would usually lower the conductivity, and greatly if their masses differ widely.", "The conductivity is a mean over directions, for the perfect lattice as it is at 0 K, whether or not that survives to this temperature.", "The strongest bonds set the cubic forces' share, which says little of a loosely held atom.", "The carriers' medians are weighted by the heat that each mode carries, and that of the free path needn't be the product of the other two. These medians follow whichever modes still carry the heat, so more scattering can raise them.", "Branches are counted from the lowest at each wavevector.", "The phonons' mesh has 405 wavevectors, and a listed mode's share of the heat is that of all its equivalent wavevectors together. The modes nearest Γ also stand for the longer waves that the mesh misses, so their shares, and those of the lowest frequencies, depend on the mesh.", "Tunnelling between branches is in the conductivity, and is left out of the shares of the heat and of the medians.", "The heat capacity and the diffusivity too are the vibrations' alone.", "Wavevectors q are in the reciprocal axes of the conventional cell.", "The remaining notes are on the crystal's structure and ground state.", "r²SCAN can choose the wrong magnetic order, or give one to a crystal that really has none."], "caution": "Some of these results are doubtful; see the notes after them.", "values": {"conductivity_W_per_m_K": 5.4, "conductivity_by_axis_W_per_m_K": {"a": 6.1, "b": 6.1, "c": 4.0}, "isotopically_pure_conductivity_W_per_m_K": 5.4, "conductivity_in_100_nm_grains_W_per_m_K": 4.2, "conductivity_by_axis_within_one_100_nm_grain_W_per_m_K": {"a": 4.7, "b": 4.7, "c": 3.4}, "frequency_below_which_heat_is_carried_in_100_nm_grains_cm-1": {"50%": 118, "90%": 284}, "percent_of_heat_by_the_lowest_three_branches_in_100_nm_grains": 49, "lattice_thermal_diffusivity_mm2_per_s": 1.8, "isochoric_heat_capacity_MJ_per_m3_K": 3.0, "heat_carriers": {"median_free_path_nm": 20, "median_speed_km_per_s": 3.8, "median_lifetime_ps": 3.3, "percent_of_heat_capacity_that_carries_half_the_heat": 0.76}, "frequency_below_which_heat_is_carried_cm-1": {"50%": 89, "90%": 250}, "percent_of_heat_by_frequency_cm-1": {"0 to 50": 17, "50 to 100": 36, "100 to 150": 20, "150 to 200": 12, "200 to 250": 6, "250 to 300": 4, "300 to 350": 3, "over 350": 4}, "percent_of_heat_by_branch": {"1": 27, "2": 15, "3": 17, "4": 7, "5": 9, "6": 2, "7 to 54": 24}, "modes_that_carry_the_most_heat": [{"branch": 3, "at": "q = (1/9, 0, 0)", "equivalent_wavevectors": 4, "frequency_cm-1": 59, "speed_km_per_s": 7.1, "lifetime_ps": 16, "percent_of_heat": 7.5}, {"branch": 1, "at": "q = (1/9, 0, 1/5)", "equivalent_wavevectors": 8, "frequency_cm-1": 44, "speed_km_per_s": 3.8, "lifetime_ps": 27, "percent_of_heat": 5.9}, {"branch": 1, "at": "q = (1/9, 0, 0)", "equivalent_wavevectors": 4, "frequency_cm-1": 34, "speed_km_per_s": 4.3, "lifetime_ps": 27, "percent_of_heat": 4.5}, {"branch": 1, "at": "q = (2/9, 1/9, 0)", "equivalent_wavevectors": 8, "frequency_cm-1": 70, "speed_km_per_s": 6.7, "lifetime_ps": 7.3, "percent_of_heat": 3.9}, {"branch": 2, "at": "q = (1/9, 0, 0)", "equivalent_wavevectors": 4, "frequency_cm-1": 51, "speed_km_per_s": 6.2, "lifetime_ps": 9.1, "percent_of_heat": 3.2}, {"branch": 1, "at": "q = (1/9, 1/9, 0)", "equivalent_wavevectors": 4, "frequency_cm-1": 32, "speed_km_per_s": 2.7, "lifetime_ps": 44, "percent_of_heat": 2.6}, {"branch": 2, "at": "q = (1/9, 1/9, 1/5)", "equivalent_wavevectors": 8, "frequency_cm-1": 65, "speed_km_per_s": 4.6, "lifetime_ps": 9.0, "percent_of_heat": 2.5}, {"branch": 3, "at": "q = (0, 0, 1/5)", "equivalent_wavevectors": 2, "frequency_cm-1": 66, "speed_km_per_s": 8.7, "lifetime_ps": 7.4, "percent_of_heat": 2.3}], "heat_capacity_weighted_anharmonic_linewidth_percent_of_frequency": 2.9, "cubic_forces_at_classical_thermal_displacements_percent_of_harmonic": 13, "four_phonon_percent_of_heat_carrying_phonons_scattering": 12, "tunnelling_percent_of_conductivity": 14}, "structure": {"cell": {"a": 4.522, "c": 8.94}, "sites": [["Pd", "2a", 0, 0, 0], ["Cr", "2a", 0, 0, 0.3352], ["Ti", "2a", 0, 0, 0.6659], ["O", "4c", 0.1907, 0.1907, 0.4995], ["O", "4c", 0.1941, 0.1941, 0.1744], ["O", "4c", 0.2046, 0.2046, 0.829]], "relaxed_in": "r²SCAN", "starting_structure": "a calculated one from the Alexandria database"}, "ground_state": {"method": "r²SCAN", "program": "dft", "energy_above_hull_meV_per_atom": 44, "magnetic_order": "antiferromagnetic"}, "notes_on_the_results": {"notes": ["The force constants were fitted to the forces in 40 randomly displaced supercells, without the long-range forces of Born charges, which couldn't be calculated.", "The forces are those of the antiferromagnetic state that was calculated, at 0 K. Its spins then have less symmetry than the crystal, so the fit averages the force constants over their domains, and misses the harmonic forces by 2.9%. Heat that the spins carry is left out, and so is their scattering of phonons. That scattering would lower the lattice's part, above all where the spins are disordered. In our test at 300 K, MnF₂, MnO and MnTe, and NiO and Fe₂O₃ with a U, came out at 0.7 to 1.4 times their measured conductivities, but Cr₂O₃ at 3.4 times.", "The conductivity would be 16% higher without four-phonon scattering, and 1% lower in the relaxation-time approximation.", "Our own correction for the longest sound waves, which phono3py's mesh samples poorly, gives 13% of the conductivity.", "The grains' walls are taken to scatter every phonon. The conductivity in grains includes 0.74 W/(m K) of tunnelling, which was calculated again with the walls' scattering added to the modes' widths. The values by axis within one grain include tunnelling.", "Tunnelling isn't calculated again for the mean values without four-phonon scattering and with one isotope of each element, but is held at 0.74 W/(m K).", "By the fitted force constants, the lowest optical mode at Γ is 96 cm⁻¹, moving the atoms mostly perpendicular to c, with 56% of its kinetic energy on Ti, 19% on Cr and 16% on Pd; and the lowest mode of the waves that double the cell, at Z, is 40 cm⁻¹, moving the atoms mostly perpendicular to c, with 36% of its kinetic energy on Ti, 23% on Cr, 22% on Pd and 19% on O. A mode can be low because its atoms are heavy, so these shares needn't show which atom is held most loosely. But a separate calculation by frozen waves gave 56 cm⁻¹ for the lowest mode of the waves that double the cell. So at least one of the two calculations is off there, and the conductivity may be too.", "A separate calculation of its harmonic spectrum, by frozen waves, found no imaginary mode at its own wavevectors.", "The remaining notes are on the crystal's structure and ground state.", "In its magnetic order, a distortion strains the crystal by up to 0.4% and shifts atoms by up to 0.05 Å, which is averaged out in the structure that is given.", "Without a U, the gap in r²SCAN of a compound with moments on an open d shell can be several times too narrow."]}, "run_times": {"this_property": ["Drawing of randomly displaced supercells: 3 s on 4 vCPUs (AMD EPYC).", "r²SCAN single point, 44 runs (spin-polarised): from 2.0 min (108 atoms, 18 k-points) to 14 min (180 atoms, 18 k-points) on 16 vCPUs (AMD EPYC), summing to 3.8 h.", "PBEsol+U single point, 4 runs (36 atoms, 24 k-points, spin-polarised): 26 to 34 s each on 4 vCPUs (AMD EPYC), summing to 2.0 min.", "PBEsol+U single point, 2 runs (36 atoms, spin-polarised): 60 s (108 k-points) and 69 s (128 k-points) on 16 vCPUs (AMD EPYC).", "PBEsol+U search for the lowest filling of the orbitals (36 atoms, 8 k-points, spin-polarised, light settings): 3.3 min on 4 vCPUs (AMD EPYC).", "PBEsol+U relaxation (36 atoms, 60 k-points, spin-polarised, 8 steps): 52 s on 16 vCPUs (AMD EPYC).", "PBEsol+U single point with band energies, 2 runs (36 atoms, 108 k-points, spin-polarised): 36 s (bands at 5 k-points) and 1.8 min (bands at 129 k-points) on 16 vCPUs (AMD EPYC).", "phono3py and FourPhonon, phonon Boltzmann transport with three-phonon scattering and randomly sampled four-phonon processes, after a fit of force constants to given forces (18 atoms, 405 three-phonon q-points): 3.3 min on 16 vCPUs (AMD EPYC).", "Together these used 63 vCPU-hours."]}}